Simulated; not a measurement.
{"formula": "Rb2SrThS4", "space_group": "P2/m", "property": "point defect", "of": {"defect": "Ba on Rb's site", "site": ["Rb", "1e", 0.5, 0.5, 0]}, "method": {"name": "HSE06 supercell at one k-point, with the atoms held where r²SCAN+rVV10 left them after a search in PBEsol, and corrected for its size", "program": "VASP 6.6.1, with our DFT code for the band gap and the permittivities, and pydefect 0.10.1 for the correction"}, "notes": ["Charges from +1 to −1 were calculated, in a supercell of 48 atoms whose images lie 11.3 Å apart. There, at one mean-value k-point, away from Γ, VASP relaxed twelve defect structures with PBEsol, and then, with r²SCAN+rVV10, the best at each charge that the defect held. A relaxation stops, often at its first step in the second functional, once it is predicted to gain under 4 meV more in the first or 8 meV in the second, and that gain is counted. One that runs out of steps may have up to 50 meV left. The size correction (after Kumagai and Oba) uses a static permittivity of 7.2 to 12.3 by axis. Of two sites it is on the one that is lowest at a charge of +1, by 0.69 eV in PBEsol. Its other charges were started only there, and on another site its levels may differ.", "VASP then ran HSE06 on three of the defect's structures and on the perfect cell, with the atoms held. Those are the states that were stable in r²SCAN or might become so, and the hybrid hasn't tested any other charge. The valence-band top is the perfect cell's highest level, moved by r²SCAN's step from its k-point to the true top, and the gap of 3.2 eV is HSE06's by our DFT code. These values leave out spin–orbit coupling, which hardly changes the ground state's gap.", "Only the nearest neighbours are listed, so longer bonds may be left out.", "The remaining notes are on the crystal's structure and ground state.", "The gap in r²SCAN+rVV10 is typically 20 to 30% too narrow, by our tests."], "caution": "Some of these results are doubtful; see the notes after them.", "values": {"host_band_gap_eV": 3.2, "stable_charges": [1, 0], "further_charges_may_be_stable": true, "transition_levels": [{"charges": "+1/0", "above_valence_band_eV": 3.09, "below_conduction_band_eV": 0.11, "kind": "shallow donor"}]}, "structure": {"cell": {"a": 7.405, "b": 4.277, "c": 7.987, "beta": 107.87}, "sites": [["Rb", "1a", 0, 0, 0], ["Rb", "1e", 0.5, 0.5, 0], ["Sr", "1f", 0, 0.5, 0.5], ["Th", "1g", 0.5, 0, 0.5], ["S", "2m", 0.2556, 0, 0.701], ["S", "2n", 0.2831, 0.5, 0.3007]], "relaxed_in": "r²SCAN+rVV10", "starting_structure": "a calculated one from the Alexandria database"}, "ground_state": {"method": "r²SCAN+rVV10", "program": "our DFT code", "energy_above_hull_meV_per_atom": 1, "magnetic_order": "none"}, "notes_on_the_results": {"notes": ["As the Fermi level rises through the gap, the defect's charge goes from +1 to 0. (+1/0) is shallow: no deeper state of its electron was found, and a hydrogen-like model with a calculated band mass of 0.74 free-electron masses binds it by roughly 0.11 eV. No negative state was found to be stable in the gap (but no starting structure put a second electron into the first one's distortion).", "Counting from the valence-band top, the study from r²SCAN+rVV10's energies, in the same gap, has (+1/0) at 2.91 eV. That study's energy at a charge of 0 isn't plain r²SCAN's, whose self-interaction tends to spread a carrier. The trapped electron's energy is taken from its orbital, as calculated in the same structure without that carrier.", "At a charge of +1, it has 6 S at 3.20 Å, where Rb had 6 S at 3.27 to 3.30 Å.", "Much of the conduction-band bottom lies on Th, whose 5f levels r²SCAN+rVV10 misplaces, so the defect's levels are less sure than usual. At a charge of −1 the extra electrons spread widely from each of the search's usual starting structures that settled in PBEsol, whose conduction band lies too low. So four distorted starting structures were relaxed again at a k-point where that band lies 0.15 eV higher. None gave a settled structure with those electrons localised in the gap. A DX centre isn't ruled out.", "A shallow level's depth isn't the hybrid's own, since the model takes its mass and permittivity from the study in r²SCAN. HSE06 often makes so wide a gap too narrow, by a few tenths of an eV or, in the widest, by over 2 eV, so levels may lie further from one edge or both than is given, and one just inside the true gap may be missed."], "on_the_method": {"known_error": "Twenty donors' levels were 0.13 eV from measured ones on average, but the eight deeper than 0.1 eV were 0.3 off and the worst 1.2."}}, "run_times": {"this_property": ["Our DFT code, r²SCAN single point, 2 runs (8 atoms): 8 s (36 k-points) and 12 s (168 k-points) on 4 vCPUs.", "Our DFT code, r²SCAN single point with band energies, 3 runs (8 atoms): from 12 s (36 k-points, bands at 30 k-points) to 15 s (36 k-points, bands at 108 k-points) on 4 vCPUs, summing to 40 s.", "Our DFT code, HSE06 single point with band energies (8 atoms, 48 k-points, bands at 4 k-points): 67 s on 16 vCPUs (Intel Xeon).", "Our DFT code, r²SCAN DFPT Γ-point phonons, permittivity and Born charges with their ground state (8 atoms, 60 k-points, further k-points of its own for the field's response): 36 s on 16 vCPUs (Intel Xeon).", "pydefect, finite-size charge corrections, 18 runs: 2 to 4 s each on 4 vCPUs, summing to 45 s.", "Its runs, timed or not, include those on the perfect crystal, and the semilocal search for the defect's structures."]}}